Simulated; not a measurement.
{"formula": "La6GaSn", "space_group": "P4/mmm", "property": "optical response and colour of a metal", "method": {"name": "r²SCAN", "program": "dft", "known_error": "In our tests on 21 metals, its reflectance near 633 nm missed the measured one by 4 percentage points in the median, but by 19 to 28 in copper, TiN and AuAl₂, and in an earlier test by 38 in VN."}, "notes": ["The spectrum is that of independent particles, without local fields or spin–orbit coupling. The free electrons' damping isn't calculated, but taken as 0.1 eV. The transitions between bands are smeared by 0.1 eV, and their lifetimes, which would smooth peaks and dips, are left out.", "A reflectance is a flat surface's at normal incidence, and the colour is that of its mirror reflection in daylight. They and ε are means over polarisations. The film is free-standing and has that mean ε, and the sunlight is AM1.5G. The sphere is far smaller than the wavelength, and a value for a range is a mean over photon energy.", "These are the figures of the magnetic order that is given, and can change much with that order. The plasma energy and colour can be far off if the moments are false. r²SCAN misplaces the f levels of La, so the transitions from or to them are unreliable.", "The lowest plasmon is taken as the first energy at which ε₁ rises through zero with an ε₂ under 2, or under 5 if that zero is sharp. The strongest peak of energy loss can lie far higher. Over 8 eV ε₁ often grazes zero, so the plasmon can be many eV wide, and another zero could have counted. Its energy hasn't been tested against measurement."], "caution": "The crystal's structure or ground state is in some doubt; see the notes after the results.", "structure": {"cell": {"a": 5.004, "c": 9.98}, "sites": [["La", "1a", 0, 0, 0], ["La", "1b", 0, 0, 0.5], ["La", "4i", 0, 0.5, 0.2443], ["Ga", "1c", 0.5, 0.5, 0], ["Sn", "1d", 0.5, 0.5, 0.5]], "relaxed_in": "r²SCAN", "starting_structure": "a calculated one from the Alexandria database"}, "values": {"unscreened_plasma_energy_of_free_electrons_eV": 3.74, "polarisation_of_plasmon_and_onset": "none, as they are those of the mean ε", "lowest_plasmon_eV": 9.98, "interband_onset_eV": null, "reflectance_percent": {"450 nm": 59, "550 nm": 64, "633 nm": 64, "650 nm": 64}, "permittivity_at_633_nm": {"ε1": -8.9, "ε2": 23}, "interband_ε2": {"0.5 eV": 46, "0.75 eV": 48, "1 eV": 46, "1.25 eV": 43, "1.5 eV": 37, "2 eV": 23, "3 eV": 11, "5 eV": 6.6}, "plasmonic_quality_−ε1/ε2_at_633_nm": 0.38, "colour_CIELAB": {"L*": 84, "a*": -1, "b*": 4, "C*": 4}, "sunlight_absorbed_by_an_opaque_piece_percent": 35, "daylight_through_a_10_nm_film_percent": 21, "width_of_hyperbolic_range_eV": 0.0, "absorption_of_a_small_sphere_in_water_um2_per_um3": {"400 to 700 nm": 17, "700 to 1350 nm": 3.7}, "mean_interband_ε2_from_800_to_2500_nm": 44}, "ground_state": {"method": "r²SCAN", "program": "dft", "energy_above_hull_meV_per_atom": 47, "magnetic_order": "ferromagnetic", "kind_of_order_is_decided_in_this_method": false}, "notes_on_the_results": {"notes": ["The free electrons' plasma energy is 3.74 eV (3.8 across c and 3.7 along c). The mean ε₁ first rises through zero at 0.76 eV, but with an ε₂ of 51 that is too damped to count as a plasmon. The lowest zero that is sharp, or has little loss, is the plasmon at 9.98 eV.", "The mean ε₂ of the transitions between bands is already over 1 at 0.3 eV, the lowest energy that is looked at, so no onset is given. A clear window, in which it stays under 1 just above the plasmon, is looked for only where the plasmon lies under 5 eV.", "The absorption of a small sphere of it in water has no strong, clear peak between 0.5 and 5 eV, but rises to 81 μm² per μm³ by 5 eV. The sphere's plasmon needs ε₁ near −3.5 and a small ε₂.", "From 0.99 eV to 1.17 eV, ε₁ is negative for one polarisation and positive for another. But to count as hyperbolic it has to be larger in size than ε₂ in both, and no such range is 0.05 eV wide. Within that stretch it comes nearest at 1.10 eV, where ε is −1.6 + 46i across c and 1.7 + 47i along c.", "The remaining notes are on the crystal's structure and ground state.", "The magnetic order is undecided, since the lowest states are too close to rank with confidence. DFT often gives a metal weak moments that the real one lacks, so this one's may not be real."]}, "run_times": {"this_property": ["r²SCAN single point with independent-particle optics (8 atoms, 384 k-points, 192-point k-mesh for the optics, 189 bands, k·p interpolation between the k-points, spin-polarised): 4.6 min on 4 vCPUs (AMD EPYC)."]}}